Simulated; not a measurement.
{"formula": "La2ScGaO6", "space_group": "P2_1/c", "property": "orbital make-up of the electronic states", "method": {"name": "r²SCAN, with Löwdin's projections of the states", "program": "our DFT code", "known_error": "In our tests on 61 crystals, our DFT code and VASP agreed within 0.05 eV on a centre and 1 point on a share nine times in ten, but another choice of orbitals often changes a share by 10 to 60% of itself, and typically moves a centre by 0.1 eV, or by 0.3 for an early metal's d and 0.7 for a metal's p."}, "notes": ["Our DFT code projects the states on free atoms' orbitals, made orthogonal by Löwdin's method, and our own script averages over energy, so counts and shares are approximate.", "A shell's centre is the mean energy of the middle 80% of its filled states, over all its element's atoms, and its marks are the means around their 10% and 90% points. Its count includes its share of the bonds, so a formally empty shell has one too.", "What a shell has below the lowest energy that is counted, as in the 2s bands of N, O and F, is left out, so its count can be short.", "Energies are from the valence-band top, and states are counted down to −12 eV, or −17 for Ga 4s. A shell may have gaps between its marks, so its centre is a mean and needn't be a level. Weight in a distant band can pull a mark far out, and the centre too.", "The shares of the highest filled and the lowest empty state are means over any states that are degenerate with them. Those within 0.3 eV can differ, since a flatter band nearby can outweigh that state.", "The rest of the states lies in shells that aren't named, such as most elements' outer s, or in no orbital, as between the atoms. Most metals' empty p shells aren't projected on, so their neighbours' counts and shares take in part of that weight.", "The d shells of La and Sc are wide enough to take in part of the neighbours' states, so their weight in the filled states can be too high.", "The f shell of La is empty in the free atom, so its count is mixed in from other states, and its weight in the filled states depends much on the projection.", "r²SCAN puts the empty f levels of La too low, so their share of the lowest empty states can be too high.", "The remaining notes are on the crystal's structure and ground state.", "The gap in r²SCAN is typically 20 to 30% too narrow, by our tests."], "structure": {"cell": {"a": 5.601, "b": 5.644, "c": 9.705, "beta": 125.02}, "sites": [["La", "4e", 0.2592, 0.0345, 0.7507], ["Sc", "2a", 0, 0, 0], ["Ga", "2d", 0.5, 0, 0.5], ["O", "4e", 0.1731, 0.0193, 0.2559], ["O", "4e", 0.2643, 0.7078, 0.0441], ["O", "4e", 0.3374, 0.2181, 0.0444]], "relaxed_in": "r²SCAN", "starting_structure": "a calculated one from the Alexandria database"}, "values": {"filled_shells": {"La 5d": {"electrons_per_atom": 1.1, "centre_eV": -2.23, "lower_mark_eV": -3.8, "upper_mark_eV": -0.9}, "La 4f": {"electrons_per_atom": 0.2, "centre_eV": -1.38, "lower_mark_eV": -3.2, "upper_mark_eV": -0.5}, "Sc 3d": {"electrons_per_atom": 1.2, "centre_eV": -2.25, "lower_mark_eV": -3.9, "upper_mark_eV": -1.1}, "Ga 4s": {"electrons_per_atom": 0.5, "centre_eV": -5.41, "lower_mark_eV": -6.0, "upper_mark_eV": -4.5}, "Ga 4p": {"electrons_per_atom": 0.7, "centre_eV": -3.33, "lower_mark_eV": -3.8, "upper_mark_eV": -2.1}, "O 2p": {"electrons_per_atom": 4.9, "centre_eV": -1.71, "lower_mark_eV": -3.7, "upper_mark_eV": -0.4}}, "shares_within_0.3_eV_of_the_valence_band_top_percent": {"O 2p": 93, "La 5d": 2, "La 4f": 1, "Sc 3d": 1, "the rest": 3}, "shares_within_0.3_eV_of_the_conduction_band_bottom_percent": {"La 4f": 54, "Sc 3d": 28, "La 5d": 11, "O 2p": 4, "Ga 4s": 1, "the rest": 2}, "shares_of_the_highest_filled_state_percent": {"O 2p": 95, "La 5d": 1, "the rest": 4}, "shares_of_the_lowest_empty_state_percent": {"Sc 3d": 34, "La 4f": 33, "La 5d": 24, "O 2p": 4, "Ga 4p": 2, "the rest": 3}}, "ground_state": {"method": "r²SCAN", "program": "our DFT code", "energy_above_hull_meV_per_atom": 9, "magnetic_order": "none"}, "run_times": {"this_property": ["Our DFT code, r²SCAN single point with density of states (20 atoms, 100 k-points, 700-point k-mesh for the density of states): 43 s on 16 vCPUs (AMD EPYC)."]}}